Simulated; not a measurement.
{"what": "the Hf 4f and O 1s XPS lines at a defect", "defect": "a vacancy of O", "place": "6.6 Å into the amorphous HfO₂ from interface 2, the lower (001) face of Si under HfO₂", "stack": "HfO₂ on Si(001)", "series": ["XPS lines: the O vacancy in a stack of HfO₂ on Si(001), by its depth at interface 2, the lower (001) face of Si under HfO₂"], "model": "The clean cell has 237 atoms and is 10.9 × 10.9 Å in the plane. It repeats 17 Å of Si and 14 Å of amorphous HfO₂, with no vacuum. The cell is a periodic stack of 17 Å of Si(001), at its own r²SCAN lattice in the plane, and 14 Å of amorphous HfO₂, of about 10.0 g/cm³. The channel's two faces have 24 Si–O and 4 Si–H bonds, and 2 Si–Si between their own atoms. The film has just enough oxygen to close every shell. The learned potentials NEP89 and PET-MAD melted the film and cooled it over about 160 ps, with restraints that kept the faces' chosen bonds, the layers and a small dipole, and kept it from crystallising. It was chosen from several such quenches for a clean gap and a weak field in the channel, in r²SCAN. r²SCAN made and undid 24 defects in it, to let it settle, and relaxed its atoms and its period. A real interface has many local structures, and this is only one model.", "method": "XPS binding energies by ΔSCF in VASP 6.6.1, with plane waves to 420 eV and PAW potentials, in the screened hybrid HSE06, the meta-GGA r²SCAN and the GGA PBEsol, each self-consistent. A binding energy is the total energy with one core electron taken from one atom, less the ground state's, with the atoms held. The valence electrons relax about the hole. The hole is spherical and has no spin, and the other core electrons are frozen, so there are no multiplets, spin–orbit splittings, satellites or widths. The structures were relaxed beforehand in our DFT code's HSE06. The runs have the one k-point (¼, ¼, ¼). The electron leaves the cell, and the hole's periodic images are removed by this study's own solution of Komsa and Pasquarello's model, with the layers' calculated optical permittivities. That leaves a lone hole at its nearest interface, with the thick layer on each side going on for ever, and with any layer of under 8.5 Å between them as it is. No layer has free carriers. The defect has the lowest form that a search found near its site, from starts that were built by rule or proposed by learned potentials. It's named as it was built, and its bonds show what it became. Only a few of the added and near atoms have a hole. Most near ones were picked for a bond to an added atom or for the largest change of their potential in our DFT code, so they aren't typical. Each charge has the spin that a search for lower electronic states found in our DFT code, and keeps it with the hole. Of the charges that stayed at the defect, those given are up to three that HSE06 has lowest as the Fermi level crosses the gap of Si, with the one at its top, and the neutral one of a bare O vacancy. None under −4 was tried, and those over +4 only for some impurities and added protons. The defect's own images are removed by that model too, with static permittivities, and its cell is lined up with the clean stack at the far atoms. The PAW files are H, Hf_sv_GW, O and Si_GW. VASP's warning from BRMIX comes once, as a charged cell's run starts from neutral atoms' densities, and is harmless there. Where mixing didn't settle, a run went on by direct minimisation, and any error from FEXCP is that first try's.", "known_errors": "Against measurements, this study's HSE06 values (r²SCAN's at metals) were off on average by 0.32 eV (28.4%) in 55 shifts of atoms at interfaces or defects (with the right sign in 50 of the 51 of 0.3 eV or more), 0.33 eV (12.1%) in 16 shifts between layers (with the right sign in 16 of the 16 of 0.3 eV or more) and 0.42 eV (42% of a typical shift of 1 eV) in 38 lines counted from another element's or from a metal's Fermi level. Our marks are 25% with nine right signs in ten for each of the first two groups, and 0.5 eV for the third. By those, the first misses. Without GeO₂'s values, whose miss led us to change Ge's PAW file, the first group was 0.29 eV (26.6%) off, and the first misses. 49 more measured values have no calculated one. A measured peak's assignment to a bonding is itself often inferred, and some were measured on another shell, as Ga's and Ge's 3d. Of the shifts in the first two groups, O's 12 were 0.50 eV (32.1%) off. As a test of the frozen core, HSE06's shifts between gas molecules were set against all-electron ΔSCF in PySCF: Hf 4f was, on average over 3 shifts, 0.29 eV (21%) too large; O 1s was, on average over 15 shifts, 0.02 eV (1%) off. In r²SCAN, a cell of twice the area moved six shifts in three clean stacks by up to 0.04 eV (4% of a shift of 1 eV), and a 4 × 4 mesh of k-points by up to 0.01. A shift between two layers includes this model's interface dipole. Its error can only be judged from the band offsets, which have the functional's own error too. In our DFT code's HSE06 its barrier for holes from Si into amorphous HfO₂, as a mean over its interfaces, is 0.20 eV (8%) under the median of 6 laboratories' measurements, which span 0.6 eV. Over this study's defects the size checks average 0.02, 0.03 and 0.07 eV at charges 0, ±1 and ±2 (about 9, 3 and 6% of the initial-state changes), though far-reaching forms have none. At ±3 and ±4, where few have one, the correction for the defect's images averages 0.4 eV (25%). No higher charge has one, so those are the least sure. ", "notes": ["A hole and its periodic images can pull an empty level under the filled ones, and the lowest state then has electrons in that level, which sudden photoemission need not put there. Where that happened or was likely, or the run didn't settle, the value is instead that of the state which direct minimisation reaches from the ground state's orbitals, with no empty bands, of which VASP warns. That is so in r²SCAN and PBEsol for Hf215 in the clean stack, Hf235 in the clean stack, Hf160 in charge +2 and Hf160 in charge 0, and in PBEsol for Hf160 in the clean stack.", "No value is given where the far atoms' levels don't move as a lone hole would move them, so that its images can't be removed. That is so in HSE06 for Hf160 in charge +2.", "No value is given where a run didn't converge or gave no result. That is so in HSE06 for Hf129 in charge +2.", "No value is given where the hole pulls an empty level under the filled ones, and draws electrons into it, which sudden photoemission need not do. That is so in r²SCAN and PBEsol for Hf129 in charge +2."], "conventions": "A shift is positive where the binding energy is higher, and counts from a layer's mean line in the clean stack: Hf 4f and O 1s from that of the amorphous HfO₂. A mean line is that of the layer's regular inner atoms, with their mean initial state and the mean screening of up to three of them. A shift's initial-state part is that of the core's Kohn–Sham level in the ground state, and its final-state part is the rest, which comes from how the hole is screened. Each binding energy is calculated as a difference from the same line in a gas, and put on an absolute scale by the measured O 1s at 539.9 eV in H₂O (as given in Huang, J. Chem. Theory Comput., 20, 7990, 2024). A shift uses no measured value. The valence edge of Si is its bulk's, at the layer's middle in the clean stack, in each functional's own bands, and a crystal's includes spin–orbit coupling. Its distance from this cell's last filled level is our DFT code's, with r²SCAN's for PBEsol. A measurement from the Fermi level is higher by that level's height over the edge. An IAO charge is an atom's charge in our DFT code's intrinsic atomic orbitals, in HSE06, without the hole. Atoms keep their numbers in the clean stack. A depth counts from the plane that divides two layers, which an interface's own atoms can lie on either side of. Interface 1 is the upper (001) face of Si under HfO₂. Interface 2 is the lower (001) face of Si under HfO₂. Added atoms follow the last. A change is an atom's binding energy with the defect, less its own in the clean stack. Places in Å count from the defect's centre, with z across the layers. In the model of the images the defect is three Gaussian charges of either sign, at that centre and 4 Å above and below it, which add up to its own and are fitted to the far atoms' levels. A size check is what a cell of twice the area, relaxed again, would add to a line's initial-state part, going by the potential at that atom in our DFT code's HSE06. The values don't include it.", "mean_lines_of_the_clean_stack": [{"line": "Hf 4f", "layer": "amorphous HfO₂", "inner_atoms": 27, "of_which_a_hole_counts_in_the_mean": 3, "shift_eV": "the zero", "Hf 4f binding energy from the valence edge of Si, less that of gaseous HfF₄ from the vacuum, eV": {"HSE06": -9.03, "r²SCAN": -8.69, "PBEsol": -8.5}, "standard_deviation_of_their_initial_state_shifts_in_PBEsol_eV": 0.25, "slope_of_the_layer's_initial_state_shifts_along_z_in_PBEsol_eV_per_nm": 0.28, "part of the line that is screening by the other layers, in the continuum model, eV": -0.06}, {"line": "O 1s", "layer": "amorphous HfO₂", "inner_atoms": 57, "of_which_a_hole_counts_in_the_mean": 3, "shift_eV": "the zero", "O 1s binding energy from the valence edge of Si, eV": {"HSE06": 529.99, "r²SCAN": 530.26, "PBEsol": 530.58}, "standard_deviation_of_their_initial_state_shifts_in_PBEsol_eV": 0.27, "slope_of_the_layer's_initial_state_shifts_along_z_in_PBEsol_eV_per_nm": 0.28, "part of the line that is screening by the other layers, in the continuum model, eV": -0.06}], "the_same_atoms_in_the_clean_stack": [{"atom": "Hf160", "place": "6.8 Å into the amorphous HfO₂ from interface 2", "bonds_angstrom": {"O198": 2.026, "O183": 2.043, "O233": 2.043, "O208": 2.081, "O207": 2.133, "O232": 2.179}, "iao_charge": 1.53, "Hf 4f shift, eV": {"HSE06": -0.12, "r²SCAN": -0.13, "PBEsol": -0.11}, "parts_of_PBEsol's_shift_eV": {"initial_state": -0.14, "final_state": 0.03}}, {"atom": "O228", "place": "7.2 Å into the amorphous HfO₂ from interface 2", "bonds_angstrom": {"Hf129": 2.027, "Hf136": 2.079, "Hf156": 2.157}, "bond_angles_degrees": [102, 102, 156], "iao_charge": -0.75, "O 1s shift, eV": {"HSE06": -0.25, "r²SCAN": -0.22, "PBEsol": -0.2}, "parts_of_PBEsol's_shift_eV": {"initial_state": -0.18, "final_state": -0.02}}, {"atom": "Hf129", "place": "5.6 Å into the amorphous HfO₂ from interface 2", "bonds_angstrom": {"O176": 2.002, "O194": 2.023, "O228": 2.027, "O183": 2.1, "O204": 2.131, "O133": 2.222}, "iao_charge": 1.54, "Hf 4f shift, eV": {"HSE06": -0.4, "r²SCAN": -0.4, "PBEsol": -0.38}, "parts_of_PBEsol's_shift_eV": {"initial_state": -0.4, "final_state": 0.02}}, {"atom": "O128", "place": "7.2 Å into the amorphous HfO₂ from interface 1", "bonds_angstrom": {"Hf220": 1.955, "Hf136": 1.993, "Hf215": 2.54}, "bond_angles_degrees": [103, 107, 133], "iao_charge": -0.74, "O 1s shift, eV": {"HSE06": -0.66, "r²SCAN": -0.63, "PBEsol": -0.59}, "parts_of_PBEsol's_shift_eV": {"initial_state": -0.54, "final_state": -0.05}}], "with_the_defect": [{"charge": "+2", "net_spin_moment_mu_B": 0, "Fermi levels at which our DFT code's HSE06 has it lowest of the charges that stayed at the defect, in eV over the valence edge of Si where that layer comes nearest, in a gap of 1.13 eV": [0.0, 1.13], "place": "6.6 Å into the amorphous HfO₂ from interface 2", "new_bonds_angstrom": {"O131–Hf215": 2.08, "Hf160–O228": 2.14, "Hf215–O225": 2.61}, "broken_bonds_angstrom": {"O128–Hf215": 3.35, "Hf156–O228": 3.41}, "atoms_with_a_hole": [{"atom": "Hf160", "which": "2.1 Å from the defect's centre", "place": "6.8 Å into the amorphous HfO₂ from interface 2", "bonds_angstrom": {"O208": 1.979, "O198": 2.061, "O183": 2.092, "O228": 2.142, "O207": 2.161, "O232": 2.209}, "iao_charge": 1.56, "Hf 4f shift, eV": {"r²SCAN": 0.44, "PBEsol": 0.42}, "parts_of_PBEsol's_shift_eV": {"initial_state": 0.41, "final_state": 0.01}, "change_eV": {"r²SCAN": 0.57, "PBEsol": 0.54}, "parts_of_PBEsol's_change_eV": {"initial_state": 0.55, "final_state": -0.01}, "size_check_eV": 0.01}, {"atom": "O228", "which": "1.9 Å from the defect's centre", "place": "6.9 Å into the amorphous HfO₂ from interface 2", "bonds_angstrom": {"Hf129": 2.065, "Hf136": 2.096, "Hf160": 2.142}, "bond_angles_degrees": [101, 105, 149], "iao_charge": -0.76, "O 1s shift, eV": {"HSE06": 0.46, "r²SCAN": 0.44, "PBEsol": 0.41}, "parts_of_PBEsol's_shift_eV": {"initial_state": 0.45, "final_state": -0.04}, "change_eV": {"HSE06": 0.71, "r²SCAN": 0.67, "PBEsol": 0.61}, "parts_of_PBEsol's_change_eV": {"initial_state": 0.63, "final_state": -0.02}, "size_check_eV": -0.15}, {"atom": "Hf129", "which": "3.6 Å from the defect's centre", "place": "5.6 Å into the amorphous HfO₂ from interface 2", "bonds_angstrom": {"O194": 2.008, "O176": 2.014, "O228": 2.065, "O183": 2.09, "O204": 2.092, "O133": 2.407}, "iao_charge": 1.55, "size_check_eV": -0.12}, {"atom": "O128", "which": "2.5 Å from the defect's centre", "place": "7.0 Å into the amorphous HfO₂ from interface 1", "bonds_angstrom": {"Hf220": 1.94, "Hf136": 1.958}, "bond_angles_degrees": [136], "iao_charge": -0.73, "O 1s shift, eV": {"HSE06": -0.49, "r²SCAN": -0.46, "PBEsol": -0.46}, "parts_of_PBEsol's_shift_eV": {"initial_state": -0.38, "final_state": -0.08}, "change_eV": {"HSE06": 0.17, "r²SCAN": 0.17, "PBEsol": 0.13}, "parts_of_PBEsol's_change_eV": {"initial_state": 0.16, "final_state": -0.03}, "size_check_eV": 0.01}], "near_atoms_angstrom": {"O228": [1.1, 1.47, -0.29], "Hf160": [-1.0, 1.88, -0.15], "Hf136": [1.33, 0.31, -2.02], "O207": [-0.66, 1.1, -2.14], "O128": [2.19, -0.98, -0.82], "O151": [2.08, -0.26, 1.9], "O140": [-1.57, -1.93, -1.4], "O198": [-2.17, 1.33, 1.45], "Hf215": [0.85, -1.86, 2.12], "O232": [-2.76, 0.86, -1.0], "O161": [-1.12, -1.56, 2.48], "O183": [-0.15, 2.8, 1.52], "O200": [0.34, -1.31, -2.95], "O221": [1.46, -2.98, 0.57], "Hf171": [-1.97, -0.45, -2.87], "Hf129": [1.88, 2.86, 1.02], "O231": [-3.34, -1.38, 0.52]}, "PBEsol's initial-state changes of the near atoms' lines, with no hole, eV": {"O228 1s": 0.63, "Hf160 4f": 0.55, "Hf136 4f": 0.08, "O207 1s": 0.36, "O128 1s": 0.16, "O151 1s": 0.27, "O140 1s": 0.3, "O198 1s": 0.2, "Hf215 4f": 0.33, "O232 1s": 0.12, "O161 1s": 0.57, "O183 1s": 0.2, "O200 1s": 0.15, "O221 1s": 0.23, "Hf171 4f": 0.08, "Hf129 4f": 0.59, "O231 1s": 0.29}}, {"charge": "0", "net_spin_moment_mu_B": 0, "Fermi levels at which our DFT code's HSE06 has it lowest of the charges that stayed at the defect, in eV over the valence edge of Si where that layer comes nearest, in a gap of 1.13 eV": "none", "place": "6.6 Å into the amorphous HfO₂ from interface 2", "broken_bonds_angstrom": {"O158–Hf215": 3.21}, "atoms_with_a_hole": [{"atom": "Hf160", "which": "2.0 Å from the defect's centre", "place": "6.7 Å into the amorphous HfO₂ from interface 2", "bonds_angstrom": {"O198": 2.012, "O183": 2.028, "O208": 2.093, "O207": 2.132, "O232": 2.165, "Hf215": 3.464}, "iao_charge": 1.3, "Hf 4f shift, eV": {"HSE06": -0.49, "r²SCAN": -0.47, "PBEsol": -0.37}, "parts_of_PBEsol's_shift_eV": {"initial_state": -0.12, "final_state": -0.25}, "change_eV": {"HSE06": -0.37, "r²SCAN": -0.34, "PBEsol": -0.25}, "parts_of_PBEsol's_change_eV": {"initial_state": 0.02, "final_state": -0.27}, "size_check_eV": 0.03}, {"atom": "O228", "which": "2.8 Å from the defect's centre", "place": "7.2 Å into the amorphous HfO₂ from interface 2", "bonds_angstrom": {"Hf129": 2.029, "Hf136": 2.084, "Hf156": 2.139}, "bond_angles_degrees": [102, 103, 155], "iao_charge": -0.74, "O 1s shift, eV": {"HSE06": -0.32, "r²SCAN": -0.3, "PBEsol": -0.28}, "parts_of_PBEsol's_shift_eV": {"initial_state": -0.15, "final_state": -0.13}, "change_eV": {"HSE06": -0.07, "r²SCAN": -0.08, "PBEsol": -0.08}, "parts_of_PBEsol's_change_eV": {"initial_state": 0.04, "final_state": -0.12}, "size_check_eV": 0.01}, {"atom": "Hf129", "which": "3.8 Å from the defect's centre", "place": "5.6 Å into the amorphous HfO₂ from interface 2", "bonds_angstrom": {"O176": 2.003, "O194": 2.023, "O228": 2.029, "O183": 2.108, "O204": 2.121, "O133": 2.214}, "iao_charge": 1.53, "Hf 4f shift, eV": {"HSE06": -0.43, "r²SCAN": -0.43, "PBEsol": -0.42}, "parts_of_PBEsol's_shift_eV": {"initial_state": -0.41, "final_state": -0.01}, "change_eV": {"HSE06": -0.03, "r²SCAN": -0.03, "PBEsol": -0.04}, "parts_of_PBEsol's_change_eV": {"initial_state": -0.01, "final_state": -0.03}, "size_check_eV": 0.0}, {"atom": "O128", "which": "2.4 Å from the defect's centre", "place": "7.1 Å into the amorphous HfO₂ from interface 1", "bonds_angstrom": {"Hf136": 2.0, "Hf220": 2.015, "Hf215": 2.174}, "bond_angles_degrees": [106, 110, 134], "iao_charge": -0.73, "O 1s shift, eV": {"HSE06": -0.2, "r²SCAN": -0.19, "PBEsol": -0.17}, "parts_of_PBEsol's_shift_eV": {"initial_state": -0.12, "final_state": -0.05}, "change_eV": {"HSE06": 0.47, "r²SCAN": 0.44, "PBEsol": 0.43}, "parts_of_PBEsol's_change_eV": {"initial_state": 0.43, "final_state": 0.0}, "size_check_eV": 0.01}], "near_atoms_angstrom": {"Hf215": [0.66, -1.13, 0.95], "Hf160": [-1.05, 1.69, -0.12], "Hf136": [1.32, 0.38, -1.95], "O128": [2.06, -1.0, -0.71], "O207": [-0.64, 1.21, -2.15], "O228": [2.11, 1.72, -0.57], "O161": [-1.0, -1.52, 2.19], "O151": [2.16, -0.23, 1.87], "O140": [-1.57, -1.99, -1.36], "O183": [0.01, 2.53, 1.4], "O198": [-2.23, 1.36, 1.48], "O232": [-2.79, 0.76, -1.01], "O200": [0.33, -1.32, -2.87], "O221": [1.37, -2.95, 0.43], "Hf171": [-1.97, -0.46, -2.8], "O231": [-3.41, -1.42, 0.47], "O197": [0.06, 1.0, 3.61], "Hf129": [2.04, 2.98, 1.02]}, "PBEsol's initial-state changes of the near atoms' lines, with no hole, eV": {"Hf215 4f": -0.12, "Hf160 4f": 0.02, "Hf136 4f": -0.24, "O128 1s": 0.43, "O207 1s": 0.17, "O228 1s": 0.04, "O161 1s": -0.01, "O151 1s": 0.14, "O140 1s": 0.14, "O183 1s": 0.12, "O198 1s": 0.04, "O232 1s": 0.0, "O200 1s": -0.04, "O221 1s": -0.02, "Hf171 4f": 0.01, "O231 1s": 0.07, "O197 1s": 0.03}}], "agreement_of_the_functionals_on_the_changes": {"margin": 0.1, "all methods": {"on_each_atom's_sign": {"agree": 5, "disagree": 0, "too_close_to_tell": 2}, "on_each_pair's_order": {"agree": 19, "disagree": 0, "too_close_to_tell": 2}}, "PBEsol against r²SCAN": {"on_each_atom's_sign": {"agree": 5, "disagree": 0, "too_close_to_tell": 2}, "on_each_pair's_order": {"agree": 19, "disagree": 0, "too_close_to_tell": 2}, "mean_difference": -0.00857, "mean_absolute_difference_as_percent_of_the_mean_size": 10.4, "mean_absolute_difference_in_changes_between_atoms_as_percent_of_their_mean_size": 11.5}, "HSE06 against r²SCAN": {"on_each_atom's_sign": {"agree": 4, "disagree": 0, "too_close_to_tell": 2}, "on_each_pair's_order": {"agree": 14, "disagree": 0, "too_close_to_tell": 1}, "mean_difference": 0.00833, "mean_absolute_difference_as_percent_of_the_mean_size": 6.4, "mean_absolute_difference_in_changes_between_atoms_as_percent_of_their_mean_size": 6.6}}, "median minutes for one hole on 32 CPUs, with each functional starting from the last one's orbitals": {"PBEsol": 5.2, "r²SCAN": 6.9, "HSE06": 32.9}, "run_times": ["single points of the ground state in VASP, in PBEsol, then r²SCAN, then HSE06, 3 runs (236 to 237 atoms): 3,259 to 4,075 s each on 32 vCPUs (AMD EPYC).", "single points with a core hole in VASP, in PBEsol, then r²SCAN, then HSE06, 17 runs (236 to 237 atoms): 1,906 to 9,404 s each on 32 vCPUs (AMD EPYC, Intel Xeon).", "single points with a core hole and no empty bands in VASP, from PBEsol's ground state, in PBEsol, then r²SCAN, 3 runs (236 to 237 atoms): 1,049 to 1,734 s each on 32 vCPUs (AMD EPYC).", "single points with a core hole and no empty bands in VASP, from PBEsol's ground state, in PBEsol (237 atoms): 555 s on 32 vCPUs (Intel Xeon).", "single points with a core hole and no empty bands in VASP, from PBEsol's ground state, in PBEsol, then r²SCAN, then HSE06 (236 atoms): 12,359 s on 32 vCPUs (Intel Xeon)."]}